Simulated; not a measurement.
{"property": "adsorption energy beyond DFT", "adsorbate": "H2O", "adsorbate_name": "water", "adsorbate_formula": "H2O", "surface": "α-quartz SiO₂(0001) with 9.7 geminal silanols per nm²", "series": ["Adsorption of the hydrides of C, N, O and F on α-quartz SiO₂(0001) with 9.7 geminal silanols per nm², changing the element", "Adsorption of the hydrides of group 16 on α-quartz SiO₂(0001) with 9.7 geminal silanols per nm², changing the element", "Adsorption of water and the alcohols, ROH, on α-quartz SiO₂(0001) with 9.7 geminal silanols per nm², changing the group R", "Adsorption of OHx on α-quartz SiO₂(0001) with 9.7 geminal silanols per nm², changing the number of H", "Adsorption of oxidants on α-quartz SiO₂(0001) with 9.7 geminal silanols per nm², changing the oxidant", "Adsorption of H2O on hydroxylated SiO₂, changing its form and face", "Adsorption of H2O on α-quartz SiO₂(0001), changing how the surface is ended"], "definition": "The energy of the slab with one adsorbate, less those of the relaxed clean slab and the free adsorbate, so that a negative one means binding. It has no zero-point, thermal or spin–orbit term.", "slab": "The slab was cut from the bulk crystal, with five planes of Si. Its lowest layers are held at the bulk's places, and their cut bonds are capped with OH. Its top was annealed with the learned potential PET-MAD-S 1.6, and r²SCAN+rVV10 then chose among several forms. Its cell has 35 Si, 84 O and 28 H, and one adsorbate on one side, which is 0.70 per nm².", "structures": "A value beyond DFT is from single points on r²SCAN+rVV10's lattice and structures, and not at its own minimum. The structure with the adsorbate is the lowest found in which it stays whole, from poses that learned potentials proposed. No atom of it is within bonding distance of the surface. It donates 1 hydrogen bond and accepts 1 hydrogen bond.", "methods": {"RPA": "Exact exchange and the RPA's correlation on PBEsol's orbitals, with PAW, cutoffs of 570 eV for the orbitals and 200 eV for the response, and the DFT code's own corrections for that cutoff and for the mesh. It takes the whole slab, without spin, in a cell 22 Å high, with the Γ point, and the free adsorbate in a box. rSE adds renormalised single excitations.", "CCSD(T)-corrected": "The slab's value in RPA+rSE, plus CCSD(T)'s less RPA+rSE's on the slab's atoms that lie round the adsorbate, which are cut alike from the clean slab. With H on their 11 cut bonds they make a cluster of 2 separate pieces, H10O6Si4 and H8O6Si3. CCSD(T) is MP2, extrapolated from triple- and quadruple-zeta sets with half of the counterpoise correction, plus its difference from MP2 in the smaller set, with frozen cores, frozen natural orbitals and a tolerance of 1 meV. The sets are correlation-consistent, with diffuse functions on O. The cluster's RPA is extrapolated like its MP2, and its functionals take the larger set.", "the functionals": "Plane-wave PAW DFT, with a dipole correction and Gaussian smearing of 0.01 eV, extrapolated to none. r²SCAN+rVV10 relaxed the slabs at a cutoff of 570 eV with the Γ point. rev-vdW-DF2, RPBE-D3, HSE06-D3 and ωB97M-V are self-consistent single points on those structures, at 510 eV (570 for ωB97M-V). D3 is the dftd3 library's, with zero damping for RPBE and Becke–Johnson damping for HSE06. The free adsorbate is in a box, at Γ. The DFT code's cutoffs are the middle of a smooth edge, and its single points have its search for lower electronic states. The slab's runs have no spin, and that with the adsorbate was tested for a magnetic state."}, "known_errors": {"beyond DFT": "Against 14 measured energies of small molecules on hydroxylated silica, CCSD(T)-corrected erred by 0.43 eV (79%) on average, nearly all by binding too strongly, which missed our marks; r²SCAN+rVV10 erred by 0.51 eV (95%) in the same cases. All but one set a powder against the best site of one patch of glass, which is a hollow or a strained Si. In tests of convergence alone, a finer mesh or a higher response cutoff moved the RPA by 0.01 eV (1%) on average. A larger cluster moved the corrected value by 0.01 eV (1%). It also keeps the difference between RPA+rSE in plane waves and in Gaussians, which was 0.02 eV (2%) on average and 0.09 eV at most.", "the functionals": "Against 14 measured energies of small molecules on hydroxylated silica, r²SCAN+rVV10 failed our check. It missed them by 0.51 eV on average (95% of their mean), mostly binding too strongly, and changes between like cases by 0.30 eV (326%). The other methods' errors in the energies were 83% in rev-vdW-DF2, 78% in RPBE-D3, 101% in HSE06-D3 and 93% in ωB97M-V. All but one of those cases set a powder against the best site of a small patch of glass, which has deep hollows and strained Si. They leave out additions across a Si–O bond, by a rule made after the first results. On quartz, the one crystal, r²SCAN+rVV10's error was 5%. In 76 adsorptions of molecules on silicon and, less often, its oxide and nitride, mostly weak ones, the mean differences from our values corrected to CCSD(T) were 8% (0.05 eV) for r²SCAN+rVV10, 10% for rev-vdW-DF2, 12% for ωB97M-V, 15% for RPBE-D3 and 17% for HSE06-D3. In 70 random cases, two searches that were at least as thorough as this one differed by over 0.05 eV in five (by up to 1.2 eV, or about 50%), and in a sixth only one of them found a minimum with the molecule whole. So a lower structure is missed in a few per cent or more. In 25 cases, 1.3 to 2 times the area moved the energy by 0.02 eV on average (1%), and 0.19 at most. In 27 cases on nine crystalline faces, a slab half as thick again moved it by 0.01 eV on average (1%) and 0.08 at most, but on rutile TiO₂(110) the thickness moved it by up to 0.3 eV (12%)."}, "adsorption_energy_eV": {"CCSD(T)-corrected": -0.45, "RPA+rSE": -0.47, "RPA": -0.37, "r²SCAN+rVV10": -0.53, "rev-vdW-DF2": -0.51, "RPBE-D3": -0.38, "HSE06-D3": -0.53, "ωB97M-V": -0.44}, "agreement": "All the methods agree on the sign.", "by_how_much_each_binds_more_than_that_CCSD(T)_value_percent": {"RPA+rSE": 4, "RPA": -18, "r²SCAN+rVV10": 18, "rev-vdW-DF2": 13, "RPBE-D3": -16, "HSE06-D3": 18, "ωB97M-V": -2}, "parts_of_RPA+rSE_eV": {"without_correlation": 0.04, "RPA_correlation": -0.41, "single_excitations": -0.1}, "the_cluster": {"adsorption_energy_on_it_alone_eV": {"r²SCAN+rVV10": -0.29, "ωB97M-V": -0.21, "Hartree–Fock": 0.05, "MP2": -0.22, "RPA": -0.15, "RPA+rSE": -0.23, "CCSD(T)": -0.21}, "the_slab's_CCSD(T)_value_with_r²SCAN+rVV10_in_place_of_RPA+rSE_eV": -0.45, "whole_counterpoise_correction_of_extrapolated_MP2_eV": 0.01, "largest_T1_diagnostic": 0.012, "structure": {"about": "In Å, with z along the outward normal. The cluster's last 11 H are its caps.", "adsorbate": ["O 0.00 0.00 0.00", "H 0.02 -0.86 0.42", "H -0.76 0.00 -0.61"], "cluster": ["Si -4.20 -0.05 -4.64", "Si 0.43 -1.61 -4.57", "Si -0.51 3.08 -4.58", "O -3.18 1.09 -4.15", "O 1.47 -0.51 -4.00", "O 0.56 4.16 -4.05", "O -0.06 -2.46 -3.28", "O -0.98 2.22 -3.29", "Si -1.30 -3.39 -2.83", "Si -2.31 1.42 -2.83", "Si 2.49 -0.18 -2.78", "Si 1.50 4.57 -2.80", "O -2.27 -2.53 -1.84", "O -3.19 2.42 -1.87", "O 1.79 0.80 -1.70", "H -3.22 -2.77 -1.85", "H -4.14 2.21 -1.82", "H 1.16 0.45 -1.01", "O -1.82 0.12 -2.01", "O 3.19 -1.48 -2.10", "O 2.29 3.37 -2.07", "O -0.55 -4.63 -2.10", "H -2.18 -0.79 -2.07", "H 2.77 -2.35 -1.96", "H 1.95 2.46 -1.87", "H -0.95 -5.51 -1.94", "H -3.52 -0.90 -5.65", "H -5.42 0.56 -5.24", "H -4.58 -0.81 -3.43", "H 1.10 -2.46 -5.58", "H -0.76 -1.00 -5.21", "H 0.14 2.25 -5.63", "H -1.70 3.73 -5.20", "H -2.10 -3.73 -4.03", "H 3.64 0.58 -3.33", "H 2.62 5.42 -3.28", "H 0.66 5.40 -1.89"]}}, "run_times": ["r²SCAN+rVV10 and ωB97M-V on capped clusters or the free adsorbate, in a quadruple-zeta basis, in the DFT code (40 atoms): 10 s on one H200.", "r²SCAN+rVV10 and ωB97M-V on capped clusters or the free adsorbate, in a quadruple-zeta basis, in the DFT code (3 atoms): 3 s on 16 vCPUs (AMD EPYC).", "MP2 on capped clusters or the adsorbate, in triple- and quadruple-zeta bases, in the DFT code (40 atoms): 121 s on one H100.", "MP2 on capped clusters or the adsorbate, in triple- and quadruple-zeta bases, in the DFT code (3 atoms): 3 s on 16 vCPUs (AMD EPYC).", "the RPA on PBEsol's orbitals, for capped clusters or the adsorbate, in triple- and quadruple-zeta bases, in the DFT code (40 atoms): 115 s on one H200.", "the RPA on PBEsol's orbitals, for capped clusters or the adsorbate, in triple- and quadruple-zeta bases, in the DFT code (3 atoms): 4 s on 16 vCPUs (AMD EPYC).", "CCSD(T) on capped clusters or the free adsorbate, in a triple-zeta basis, in the DFT code (40 atoms): 36 s on one H200.", "CCSD(T) on capped clusters or the free adsorbate, in a triple-zeta basis, in the DFT code (3 atoms): 2 s on 16 vCPUs (AMD EPYC).", "the RPA on PBEsol's orbitals, in the DFT code, 2 runs (147 to 150 atoms): 59 to 64 s each on one H200.", "the RPA on PBEsol's orbitals, for the free adsorbate, in the DFT code (3 atoms): 14 s on one H200."]}